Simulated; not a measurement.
{"formula": "ZrTi2Ni9", "space_group": "R-3m", "property": "optical response and colour of a metal", "method": {"name": "r²SCAN", "program": "dft", "known_error": "In our tests on 21 metals, its reflectance near 633 nm missed the measured one by 4 percentage points in the median, but by 19 to 28 in copper, TiN and AuAl₂, and in an earlier test by 38 in VN."}, "notes": ["The spectrum is that of independent particles, without local fields or spin–orbit coupling. The free electrons' damping isn't calculated, but taken as 0.1 eV. The transitions between bands are smeared by 0.1 eV, and their lifetimes, which would smooth peaks and dips, are left out.", "A reflectance is a flat surface's at normal incidence, and the colour is that of its mirror reflection in daylight. They and ε are means over polarisations. The film is free-standing and has that mean ε, and the sunlight is AM1.5G. The sphere is far smaller than the wavelength, and a value for a range is a mean over photon energy.", "The lowest plasmon is taken as the first energy at which ε₁ rises through zero with an ε₂ under 2, or under 5 if that zero is sharp. The strongest peak of energy loss can lie far higher. Over 8 eV ε₁ often grazes zero, so the plasmon can be many eV wide, and another zero could have counted. Its energy hasn't been tested against measurement."], "structure": {"cell": {"a": 5.125, "c": 18.794}, "sites": [["Zr", "3a", 0, 0, 0], ["Ti", "6c", 0, 0, 0.2188], ["Ni", "9e", 0.5, 0, 0], ["Ni", "18h", 0.1587, 0.8413, 0.5545]], "relaxed_in": "r²SCAN", "starting_structure": "a calculated one from the Materials Project"}, "values": {"unscreened_plasma_energy_of_free_electrons_eV": 2.0, "least_unscreened_plasma_energy_over_polarisations_eV": 1.88, "polarisation_of_plasmon_and_onset": "along c", "lowest_plasmon_eV": 15.12, "interband_onset_eV": null, "reflectance_percent": {"450 nm": 66, "550 nm": 66, "633 nm": 62, "650 nm": 62}, "permittivity_at_633_nm": {"ε1": 10, "ε2": 43}, "interband_ε2": {"0.5 eV": 14, "0.75 eV": 28, "1 eV": 39, "1.25 eV": 51, "1.5 eV": 46, "2 eV": 43, "3 eV": 19, "5 eV": 8.1}, "colour_CIELAB": {"L*": 85, "a*": -2, "b*": 0, "C*": 2}, "sunlight_absorbed_by_an_opaque_piece_percent": 37, "daylight_through_a_10_nm_film_percent": 9, "width_of_hyperbolic_range_eV": 0.0, "absorption_of_a_small_sphere_in_water_um2_per_um3": {"400 to 700 nm": 8.5, "700 to 1350 nm": 2.2}, "mean_interband_ε2_from_800_to_2500_nm": 38}, "ground_state": {"method": "r²SCAN", "program": "dft", "energy_above_hull_meV_per_atom": 21, "magnetic_order": "none"}, "notes_on_the_results": {"notes": ["The free electrons' plasma energy is 2.00 eV (1.9 across c and 2.2 along c). The plasmon is given for light polarised along c, where the crystal conducts best. That polarisation's ε₁ first rises through zero at 0.31 eV, but with an ε₂ of 43 that is too damped to count as a plasmon. The lowest zero that is sharp, or has little loss, is the plasmon at 15.12 eV.", "Up to 8 eV, the mean ε₂ of the transitions between bands has a local peak of 51 at 1.2 eV. For light polarised along c, the ε₂ of the transitions between bands is already over 1 at 0.3 eV, the lowest energy that is looked at, so no onset is given. A clear window, in which it stays under 1 just above the plasmon, is looked for only where the plasmon lies under 5 eV.", "At 633 nm, depending on the polarisation, it reflects 63% across c and 61% along c, a contrast of 3 points by the unrounded values.", "The absorption of a small sphere of it in water has no strong, clear peak between 0.5 and 5 eV, but rises to 61 μm² per μm³ by 5 eV. The sphere's plasmon needs ε₁ near −3.5 and a small ε₂."]}, "run_times": {"this_property": ["r²SCAN single point with independent-particle optics (12 atoms, 500 k-points, 107 empty bands): 50 min on 16 vCPUs (AMD EPYC)."]}}